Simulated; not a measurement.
{"formula": "Mn3Pt", "space_group": "I4/mmm", "property": "plasma frequency and Fermi velocity", "method": {"name": "r²SCAN", "program": "The DFT code and BoltzTraP2 26.3.1", "known_error": "In our tests on 28 metals, its plasma frequencies missed the measured ones by 13% in the median and were mostly too high, most of all in the magnets Fe and FeSn, at 1.7 and 2.6 times the measured."}, "notes": ["BoltzTraP2 interpolated the bands from 518 irreducible k-points. The sums over the Fermi surface are at 300 K, without spin–orbit coupling, averaged over magnetic domains. The plasma frequency is Drude's, unscreened. All electrons are taken to have one mean free path λ, which isn't calculated. Correlations that make electrons heavier are left out.", "These are the figures of the magnetic order that is given, and can change much with that order.", "The remaining notes are on the crystal's structure and ground state.", "r²SCAN can give a metal moments that are too large, or that the real one lacks, and can choose the wrong order.", "r²SCAN's large moments on Mn made several metals' volumes over 5% too large in our tests."], "caution": "The crystal's structure or ground state is in some doubt; see the notes after the results.", "values": {"plasma_frequency_eV": 3.35, "rms_fermi_velocity_1e5_m_per_s": 4.05, "resistivity_times_mean_free_path_1e-16_ohm_m2": 19.3, "lowest_plasma_frequency_eV": 2.69, "highest_plasma_frequency_eV": 3.64, "resistivity_times_mean_free_path_along_best_axis_1e-16_ohm_m2": 16.3, "resistivity_times_mean_free_path_along_worst_axis_1e-16_ohm_m2": 30.6}, "structure": {"cell": {"a": 3.914, "c": 7.632}, "sites": [["Mn", "2a", 0, 0, 0], ["Mn", "4d", 0, 0.5, 0.25], ["Pt", "2b", 0, 0, 0.5]], "relaxed_in": "r²SCAN", "starting_structure": "a calculated one from the Alexandria database"}, "ground_state": {"method": "r²SCAN", "program": "dft", "energy_above_hull_meV_per_atom": 0, "magnetic_order": "antiferromagnetic"}, "notes_on_the_results": {"notes": ["The plasma frequency is 3.64 eV in the ab plane and 2.69 along c, with a root mean square of 3.35. On their own k-mesh, these sums have 0.38 states per eV and atom at the Fermi level.", "The resistivity times λ is 16.3 × 10⁻¹⁶ Ω m² in the ab plane and 30.6 along c, with a harmonic mean of 19.3.", "The remaining notes are on the crystal's structure and ground state.", "A non-collinear magnetic order, of which none was calculated, is likely to be lower.", "In its magnetic order, a distortion strains the crystal by up to 2.6% and shifts atoms by up to 0.05 Å, which is averaged out in the structure that is given."]}, "run_times": {"this_property": ["r²SCAN single point with band energies, 3 runs (8 atoms, 810 k-points, spin-polarised): from 22 s (bands at 163 k-points) to 33 s (bands at 518 k-points) on 16 vCPUs (AMD EPYC), summing to 80 s.", "BoltzTraP2, band interpolation and Boltzmann transport, 2 runs (8 atoms, 8 bands): 7 s (163 irreducible k-points) and 7 s (518 irreducible k-points) on 4 vCPUs (AMD EPYC).", "Together these used 22 vCPU-minutes."]}}